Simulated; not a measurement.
{"formula": "Sc2HfPt3Ge3", "space_group": "Amm2", "property": "optical response and colour of a metal", "method": {"name": "r²SCAN", "program": "dft", "known_error": "In our tests on 21 metals, its reflectance near 633 nm missed the measured one by 4 percentage points in the median, but by 19 to 28 in copper, TiN and AuAl₂, and in an earlier test by 38 in VN."}, "notes": ["The spectrum is that of independent particles, without local fields or spin–orbit coupling. The free electrons' damping isn't calculated, but taken as 0.1 eV. The transitions between bands are smeared by 0.1 eV, and their lifetimes, which would smooth peaks and dips, are left out.", "A reflectance is a flat surface's at normal incidence, and the colour is that of its mirror reflection in daylight. They and ε are means over polarisations. The film is free-standing and has that mean ε, and the sunlight is AM1.5G. The sphere is far smaller than the wavelength, and a value for a range is a mean over photon energy. The dip is the lowest clear local minimum from 390 to 750 nm, and its place is only rough.", "The lowest plasmon is taken as the first energy at which ε₁ rises through zero with an ε₂ under 2, or under 5 if that zero is sharp. The strongest peak of energy loss can lie far higher. Over 8 eV ε₁ often grazes zero, so the plasmon can be many eV wide, and another zero could have counted. Its energy hasn't been tested against measurement."], "structure": {"cell": {"a": 3.989, "b": 11.494, "c": 6.659}, "sites": [["Sc", "4d", 0, 0.2116, 0], ["Hf", "2a", 0, 0, 0.3631], ["Pt", "2b", 0.5, 0, 0.04], ["Pt", "4e", 0.5, 0.1278, 0.662], ["Ge", "2a", 0, 0, 0.7843], ["Ge", "4e", 0.5, 0.1663, 0.2895]], "relaxed_in": "r²SCAN", "starting_structure": "a calculated one from the Open Quantum Materials Database"}, "values": {"unscreened_plasma_energy_of_free_electrons_eV": 2.93, "least_unscreened_plasma_energy_over_polarisations_eV": 2.07, "polarisation_of_plasmon_and_onset": "along a", "lowest_plasmon_eV": 16.58, "interband_onset_eV": null, "reflectance_percent": {"450 nm": 42, "550 nm": 44, "633 nm": 46, "650 nm": 46}, "permittivity_at_633_nm": {"ε1": 6.9, "ε2": 16}, "dip_in_reflectance": {"wavelength_nm": 410, "reflectance_percent": 41}, "interband_ε2": {"0.5 eV": 42, "0.75 eV": 22, "1 eV": 17, "1.25 eV": 16, "1.5 eV": 18, "2 eV": 16, "3 eV": 13, "5 eV": 12}, "colour_CIELAB": {"L*": 73, "a*": 2, "b*": 3, "C*": 3}, "sunlight_absorbed_by_an_opaque_piece_percent": 52, "daylight_through_a_10_nm_film_percent": 29, "width_of_hyperbolic_range_eV": 0.0, "absorption_of_a_small_sphere_in_water_um2_per_um3": {"400 to 700 nm": 13, "700 to 1350 nm": 5.8}, "mean_interband_ε2_from_800_to_2500_nm": 20}, "ground_state": {"method": "r²SCAN", "program": "dft", "energy_above_hull_meV_per_atom": 85, "magnetic_order": "none"}, "notes_on_the_results": {"notes": ["The free electrons' plasma energy is 2.93 eV (3.5 along a, 2.1 along b and 3.1 along c). The plasmon is given for light polarised along a, where the crystal conducts best. That polarisation's ε₁ first rises through zero at 1.05 eV, but with an ε₂ of 21 that is too damped to count as a plasmon. The lowest zero that is sharp, or has little loss, is the plasmon at 16.58 eV.", "For light polarised along a, the ε₂ of the transitions between bands is already over 1 at 0.3 eV, the lowest energy that is looked at, so no onset is given. A clear window, in which it stays under 1 just above the plasmon, is looked for only where the plasmon lies under 5 eV.", "At 633 nm, depending on the polarisation, it reflects 52% along a, 44% along b and 43% along c, a contrast of 8 points by the unrounded values.", "The absorption of a small sphere of it in water has no strong, clear peak between 0.5 and 5 eV, but rises to 39 μm² per μm³ by 5 eV. The sphere's plasmon needs ε₁ near −3.5 and a small ε₂.", "From 4.99 eV to 5.35 eV, ε₁ is negative for one polarisation and positive for another, and that is the widest of several such stretches. But to count as hyperbolic it has to be larger in size than ε₂ in both, and no such range is 0.05 eV wide. Within that stretch it comes nearest at 5.12 eV, where ε is −0.80 + 12i along a, 0.70 + 12i along b and 0.59 + 11i along c."]}, "run_times": {"this_property": ["r²SCAN single point with independent-particle optics (9 atoms, 384 k-points, 96-point k-mesh for the optics, 149 bands, k·p interpolation between the k-points): 85 s on 4 vCPUs (Intel Xeon)."]}}